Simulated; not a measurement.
{"film": "amorphous MgAl₂O₄", "gas": "He", "method": "Plane-wave PAW DFT in VASP 6.6.1, at Γ, in fixed periodic cells with one neutral molecule or atom of the gas. The learned potential PET-MAD-S 1.6, with D3, proposed the sites and paths, and chose the optimiser's steps. Any structure here was then relaxed on r²SCAN+rVV10's own forces, with a cutoff of 400 eV and VASP's standard PAW datasets for most non-metals. Those settings also gave the vibrations, and leave multiple bonds such as N₂'s about 1% too long. Energies are single points at those structures, with more accurate datasets and a cutoff of 600 eV, in r²SCAN+rVV10, rev-vdW-DF2, PBE0-D3(BJ) and r²SCAN. The last lacks long-range dispersion, and any of them may prefer another site or path than the first's. Spin is assumed to be absent. Energies have no zero-point or thermal term, unless they say so.", "cells": "The film is modelled by 6 periodic cells, with no surface, which were chosen from 8 for a low energy and a wide gap. First the learned potential PET-MAD-S 1.6 quenched them from the melt at a median of about 60 K/ps, with springs to keep hot anions from pairing. r²SCAN, in an earlier build of our DFT code, then aged each by keeping whichever of over 100 local disturbances lowered it, and r²SCAN+rVV10 relaxed it to zero stress. This case tried 5 of them, with their atoms relaxed again in VASP.", "check_against_measurements": "This case has no verdict of its own. r²SCAN+rVV10's medians, with zero-point energy, were compared with measurements by marks that were set beforehand. For He, Ne, H₂, O₂, Ar and N₂ in plain, melt-quenched amorphous SiO₂ they're 0.07 eV from silica glass's heats of solution on average, and five bind too strongly. That passes the mark of 0.1 eV, but is 64% of their mean size, so it shows little more than that they're small. SiO₂ of ordinary density that was built by bond switching does the same.", "known_errors": "These are in r²SCAN+rVV10, with percentages of the values' mean size. A case's cells scatter by 0.12 eV (33%) on average, as a standard deviation, so a median of five is itself rough. In cells of 22 films, nearly all of light elements, eight k-points, relaxing at the final settings, or single points in a second code (our DFT code) each moved the value by at most 0.006 eV (under 2%) on average, as did eight copies of the cell with one molecule, in the learned potential. A harder search from another seed found a site more than 0.05 eV lower in 1 of 30 cells, by 0.38 eV (57% of that one).", "film_alone": {"atoms_in_a_cell": {"Al": 30, "Mg": 15, "O": 60}, "density_g_per_cm3": 3.1, "median_gap_at_Γ_eV": {"r²SCAN+rVV10": 3.99, "rev-vdW-DF2": 3.42, "PBE0-D3(BJ)": 5.84, "r²SCAN": 4.06}}, "definitions": "A cell's energy of solution is that of moving one molecule or atom from the vacuum to the lowest site found in that cell, and is negative where it binds. The gas has to stay whole, with no new covalent bond, though it may bind to a metal's ion, and H₂O, NH₃, HF and H₂ to any cation. The potential relaxed it from dozens of starts in each cell, and r²SCAN+rVV10 from the lowest few of those. A real film also has rare sites that cells so small lack, which could hold the first of a gas more tightly. The gas's vibrations are harmonic, with the film held. One whose force constant is negative or under 0.05 eV/Å² is listed as soft, and is raised to that wherever it's used. The film's strain energy is that of its atoms as they stand, with the gas taken away, minus the relaxed film's. Two of the film's atoms count as bonded up to 0.33 Å beyond their covalent radii's sum, but not a metal to a metal, Si or Ge, nor two cations that only share an edge. A bond is listed as broken or made only if their distance also changes by more than 0.5 Å.", "cells_with_a_value": 5, "median_energy_of_solution_eV": {"r²SCAN+rVV10": 0.18, "rev-vdW-DF2": 0.22, "PBE0-D3(BJ)": 0.18, "r²SCAN": 0.23}, "methods_with_dispersion_agree": {"on_the_sign": true, "spread_eV": 0.04, "as_a_percent_of_r²SCAN+rVV10's": 22}, "r²SCAN+rVV10's_median_with_the_gas's_zero-point_energy_eV": 0.23, "by_cell": {"cell 1": {"energy_above_the_free_gas_eV": {"r²SCAN+rVV10": 0.23, "rev-vdW-DF2": 0.3, "PBE0-D3(BJ)": 0.22, "r²SCAN": 0.29}, "r²SCAN+rVV10": {"zero-point_energy_above_the_free_gas's_eV": 0.05, "gas's_wavenumbers_per_cm": [210, 300, 380], "nearest_contacts_Å": "He···Al 2.49, He···O 2.57, He···O 2.58, He···Al 2.58, He···O 2.63, He···O 2.64", "gas's_Bader_charge": -0.04, "from_its_centre_to_the_untouched_film's_nearest_atom_Å": 2.47, "film's_largest_move_Å": "O 0.05", "film's_strain_energy_eV": 0.01, "film's_bonds_changed": "none", "film's_atoms_within_4_Å_of_that_centre": "Al -2.40 0.67 -0.02; O -1.71 0.52 -1.85; O 1.56 -1.84 -0.91; Al 2.31 -1.03 0.50; O 1.36 -1.12 1.94; O -1.74 0.67 1.86; O 0.83 1.80 1.88; O 1.17 2.23 -1.17; Al 1.82 2.07 0.40; O 2.82 0.65 0.25; Al -1.01 -0.95 -2.57; O -1.73 2.36 0.12; O -2.69 -1.11 0.45; O -1.18 -2.28 -1.44; Mg 0.04 0.08 2.96; Mg -0.39 1.98 -2.19; Al 0.15 -2.96 -0.56; Al -0.98 2.45 1.79; O 0.64 -0.64 -3.12; O -0.54 -3.18 1.05; Al -2.58 -0.97 2.32; O -1.01 -1.62 3.10; Al 2.36 -1.20 -2.64; Al 0.54 -2.72 2.57; Al -2.86 -2.60 -0.56"}}, "cell 2": {"energy_above_the_free_gas_eV": {"r²SCAN+rVV10": 0.03, "rev-vdW-DF2": 0.06, "PBE0-D3(BJ)": 0.03, "r²SCAN": 0.09}, "r²SCAN+rVV10": {"zero-point_energy_above_the_free_gas's_eV": 0.04, "gas's_wavenumbers_per_cm": [140, 190, 270], "nearest_contacts_Å": "He···O 2.69, He···O 2.73, He···O 2.79, He···O 2.79, He···O 2.87, He···O 3.02", "gas's_Bader_charge": -0.02, "from_its_centre_to_the_untouched_film's_nearest_atom_Å": 2.67, "film's_largest_move_Å": "O 0.03", "film's_strain_energy_eV": 0.0, "film's_bonds_changed": "none", "film's_atoms_within_4_Å_of_that_centre": "O 0.07 1.22 2.40; O -1.03 0.62 -2.45; O 0.21 -2.05 -1.88; O 1.68 2.24 -0.01; O 0.92 -2.51 1.03; O -2.67 1.42 -0.10; Mg -2.99 -0.51 0.16; Al -1.09 -1.13 -2.60; O 2.79 -1.22 -0.62; O -2.27 -0.94 1.94; Mg 1.96 1.61 1.83; O 1.65 0.77 -2.57; Al -1.19 0.12 2.95; Al 2.47 -1.72 1.12; O -2.46 -1.51 -1.43; Al 0.57 -3.13 -0.57; Mg 1.93 -1.20 -2.41; Al -2.35 1.54 -1.81; Al 2.47 1.88 -1.56; O 3.23 -0.01 1.47; Al 0.32 1.01 -3.69; O -0.24 -1.23 3.72; Al -0.50 2.97 2.62; Al 1.04 3.86 0.04"}}, "cell 3": {"energy_above_the_free_gas_eV": {"r²SCAN+rVV10": 0.27, "rev-vdW-DF2": 0.32, "PBE0-D3(BJ)": 0.27, "r²SCAN": 0.33}, "r²SCAN+rVV10": {"zero-point_energy_above_the_free_gas's_eV": 0.06, "gas's_wavenumbers_per_cm": [220, 320, 410], "nearest_contacts_Å": "He···O 2.46, He···O 2.46, He···O 2.57, He···O 2.57, He···Al 2.59, He···O 2.64", "gas's_Bader_charge": -0.04, "from_its_centre_to_the_untouched_film's_nearest_atom_Å": 2.4, "film's_largest_move_Å": "O 0.06", "film's_strain_energy_eV": 0.02, "film's_bonds_changed": "none", "film's_atoms_within_4_Å_of_that_centre": "O 1.28 -1.60 -1.36; O -1.47 -0.79 -1.81; O -0.54 -0.61 2.43; O -0.47 2.04 1.49; Al -2.39 0.42 -0.90; O 2.20 0.60 1.33; O 1.03 2.24 -1.05; Mg 2.53 -0.91 0.09; Al 1.23 -0.39 2.40; Al -1.54 0.84 2.15; Mg 1.41 2.30 0.90; O -1.65 2.05 -1.12; O -2.71 0.39 0.88; Al 0.08 -1.01 -2.74; O 0.61 0.79 -2.92; O 1.75 -1.92 1.69; Al -1.33 3.02 0.33; Al -0.36 2.28 -2.42; Al 0.61 -3.21 -1.32; O 3.19 0.23 -1.65; Al 2.24 1.63 -2.32; O -0.64 -3.57 -0.11; Al -1.57 -2.07 2.82"}}, "cell 4": {"energy_above_the_free_gas_eV": {"r²SCAN+rVV10": 0.18, "rev-vdW-DF2": 0.22, "PBE0-D3(BJ)": 0.18, "r²SCAN": 0.23}, "r²SCAN+rVV10": {"zero-point_energy_above_the_free_gas's_eV": 0.05, "gas's_wavenumbers_per_cm": [150, 270, 390], "nearest_contacts_Å": "He···O 2.54, He···O 2.56, He···O 2.56, He···Mg 2.60, He···O 2.67, He···O 2.69", "gas's_Bader_charge": -0.03, "from_its_centre_to_the_untouched_film's_nearest_atom_Å": 2.48, "film's_largest_move_Å": "O 0.08", "film's_strain_energy_eV": 0.01, "film's_bonds_changed": "none", "film's_atoms_within_4_Å_of_that_centre": "O -0.86 2.36 0.31; O 1.53 -1.47 -1.43; O -0.88 0.76 2.29; Mg -2.01 -1.60 -0.39; O 2.28 1.38 -0.09; O -0.40 -2.62 0.46; Al -2.20 1.28 0.97; Al 1.28 -2.47 0.00; O -2.80 0.21 -0.38; Al 2.75 -0.32 -0.71; Al -0.22 2.59 -1.27; O 2.48 -1.45 0.86; O 0.75 1.68 -2.47; O -1.46 -1.53 -2.25; Al -1.12 -0.81 2.97; Mg 0.37 -1.28 -2.99; O -2.21 -1.72 1.88; Al 2.31 2.23 -1.76; Mg -2.78 1.06 -2.18; O -1.66 2.73 -2.26; O 3.19 0.68 -2.20"}}, "cell 5": {"energy_above_the_free_gas_eV": {"r²SCAN+rVV10": 0.05, "rev-vdW-DF2": 0.09, "PBE0-D3(BJ)": 0.06, "r²SCAN": 0.11}, "r²SCAN+rVV10": {"zero-point_energy_above_the_free_gas's_eV": 0.04, "gas's_wavenumbers_per_cm": [160, 190, 300], "nearest_contacts_Å": "He···Mg 2.51, He···O 2.61, He···O 2.64, He···O 2.70, He···O 2.79, He···O 2.87", "gas's_Bader_charge": -0.03, "from_its_centre_to_the_untouched_film's_nearest_atom_Å": 2.5, "film's_largest_move_Å": "O 0.02", "film's_strain_energy_eV": 0.0, "film's_bonds_changed": "none", "film's_atoms_within_4_Å_of_that_centre": "Mg 1.41 -0.85 -1.89; O -0.54 -1.80 -1.80; O 0.97 1.37 2.04; O 0.63 2.60 -0.33; O 1.19 -1.38 2.10; O -1.70 -0.17 2.30; O -2.87 -0.40 -0.24; O 1.93 -2.15 -0.52; O -1.74 2.18 1.08; Al -1.14 2.81 -0.43; Al -2.80 0.73 1.11; Al 2.10 0.12 2.28; Al -2.31 -1.72 -1.23; O 2.51 0.82 -1.70; Al 1.46 -2.78 1.01; Mg -0.60 1.20 3.15; Al 2.18 2.46 -1.21; Al 1.72 2.76 1.33; O -2.30 2.30 -1.75; Al 0.15 -1.70 3.51; O -0.01 -3.69 1.38; O 3.63 0.52 1.48; O -2.34 -3.21 -0.24; O -1.37 0.14 -3.75"}}}, "run_times": ["r²SCAN+rVV10 relaxation and vibrations of the free gas, in VASP (1 atoms): 45 s on 16 vCPUs (AMD EPYC).", "single points in r²SCAN+rVV10, then rev-vdW-DF2, then r²SCAN, then PBE0-D3(BJ), in VASP, 16 runs (1 to 106 atoms): 185 to 1,428 s each on 16 vCPUs (AMD EPYC, Intel Xeon).", "r²SCAN+rVV10 relaxation of the film alone, in VASP, 7 runs (105 atoms): 123 to 311 s each on 16 vCPUs (AMD EPYC, Intel Xeon).", "the search for sites and paths with the learned potential PET-MAD-S 1.6, 5 runs (106 atoms): 1,357 to 3,476 s each on 16 vCPUs (AMD EPYC, Intel Xeon).", "r²SCAN+rVV10 relaxation of the gas at a site, in VASP, 16 runs (106 atoms): 115 to 210 s each on 16 vCPUs (AMD EPYC, Intel Xeon).", "r²SCAN+rVV10 search for the saddle at a top, in VASP, 19 runs (106 atoms): 249 to 429 s each on 16 vCPUs (AMD EPYC, Intel Xeon).", "r²SCAN+rVV10 relaxations from both sides of the highest top, in VASP, 5 runs (106 atoms): 910 to 1,754 s each on 16 vCPUs (AMD EPYC, Intel Xeon).", "single points in r²SCAN+rVV10, in VASP, 10 runs (105 atoms): 164 to 262 s each on 16 vCPUs (AMD EPYC, Intel Xeon).", "r²SCAN+rVV10 vibrations of the gas in the held film, in VASP, 10 runs (106 atoms): 215 to 393 s each on 16 vCPUs (AMD EPYC, Intel Xeon)."]}